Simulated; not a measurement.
{"formula": "C8H16N4S2", "space_group": "P-1", "property": "electric field gradients and quadrupole couplings", "method": {"name": "r²SCAN+rVV10", "program": "dft", "known_error": "In our tests on 74 crystals, 83 quadrupole couplings of various elements lay typically 10% from the measured ones, and within 25% four times in five, though small ones can be far off."}, "notes": ["The gradients are for atoms at rest. Vzz is the tensor's principal value of largest size. A coupling is the size of eQVzz/h, for the isotope's tabulated quadrupole moment Q (Stone, IAEA, INDC(NDS)-0833, 2021). A site's number counts its element's sites in the structure's order.", "Our tests had no ²H, and no ¹⁴N in a molecule. Where water or a CH₃, NH₃ or NH₄ group turns, a measured coupling is an average, and can be far smaller."], "caution": "Some of these results are doubtful; see the notes after them.", "structure": {"cell": {"a": 5.993, "b": 8.275, "c": 11.964, "alpha": 76.47, "beta": 87.56, "gamma": 70.6}, "sites": [["C", "2i", 0.0319, 0.4317, 0.4633], ["C", "2i", 0.256, 0.1025, 0.7644], ["C", "2i", 0.2948, 0.1851, 0.2029], ["C", "2i", 0.3206, 0.9498, 0.7018], ["C", "2i", 0.3793, 0.0506, 0.1267], ["C", "2i", 0.3533, 0.9588, 0.3753], ["C", "2i", 0.3953, 0.8265, 0.2976], ["C", "2i", 0.4598, 0.5761, 0.0305], ["H", "2i", 0.1058, 0.2168, 0.2184], ["H", "2i", 0.1544, 0.2283, 0.7078], ["H", "2i", 0.1508, 0.0778, 0.8393], ["H", "2i", 0.168, 1.0075, 0.397], ["H", "2i", 0.2307, 0.032, 0.0877], ["H", "2i", 0.2043, 0.4869, 0.9175], ["H", "2i", 0.2278, 0.9915, 0.6178], ["H", "2i", 0.2294, 0.8223, 0.2662], ["H", "2i", 0.3164, 0.2889, 0.3832], ["H", "2i", 0.2748, 0.8376, 0.7522], ["H", "2i", 0.3258, 0.3086, 0.1635], ["H", "2i", 0.3563, 0.4507, 0.4514], ["H", "2i", 0.4069, 0.298, 0.8726], ["H", "2i", 0.4878, 0.093, 0.0582], ["H", "2i", 0.4596, 0.8984, 0.4554], ["H", "2i", 0.5017, 0.307, 0.6564], ["N", "2i", 0.2489, 0.3908, 0.427], ["N", "2i", 0.3719, 0.4035, 0.9132], ["N", "2i", 0.4226, 0.1112, 0.3158], ["N", "2i", 0.4735, 0.1214, 0.8037], ["S", "2i", 0.1659, 0.6564, 0.5669], ["S", "2i", 0.1757, 0.7051, 0.0223]], "relaxed_in": "r²SCAN+rVV10", "starting_structure": "a measured one from the Crystallography Open Database"}, "values": {"sites": {"C1": {"Vzz_1e21_V_per_m2": 3.44, "asymmetry": 0.08}, "C2": {"Vzz_1e21_V_per_m2": 2.16, "asymmetry": 0.51}, "C3": {"Vzz_1e21_V_per_m2": 2.28, "asymmetry": 0.45}, "C4": {"Vzz_1e21_V_per_m2": 2.23, "asymmetry": 0.45}, "C5": {"Vzz_1e21_V_per_m2": 2.33, "asymmetry": 0.52}, "C6": {"Vzz_1e21_V_per_m2": 2.28, "asymmetry": 0.52}, "C7": {"Vzz_1e21_V_per_m2": 2.24, "asymmetry": 0.52}, "C8": {"Vzz_1e21_V_per_m2": 3.43, "asymmetry": 0.09}, "H1": {"Vzz_1e21_V_per_m2": 2.69, "asymmetry": 0.04, "isotope": "2H", "quadrupole_coupling_size_MHz": 0.186, "highest_NQR_line_MHz": 0.141}, "H2": {"Vzz_1e21_V_per_m2": 2.71, "asymmetry": 0.05, "isotope": "2H", "quadrupole_coupling_size_MHz": 0.187, "highest_NQR_line_MHz": 0.143}, "H3": {"Vzz_1e21_V_per_m2": 2.67, "asymmetry": 0.06, "isotope": "2H", "quadrupole_coupling_size_MHz": 0.184, "highest_NQR_line_MHz": 0.141}, "H4": {"Vzz_1e21_V_per_m2": 2.69, "asymmetry": 0.03, "isotope": "2H", "quadrupole_coupling_size_MHz": 0.186, "highest_NQR_line_MHz": 0.141}, "H5": {"Vzz_1e21_V_per_m2": 2.68, "asymmetry": 0.03, "isotope": "2H", "quadrupole_coupling_size_MHz": 0.185, "highest_NQR_line_MHz": 0.14}, "H6": {"Vzz_1e21_V_per_m2": 3.32, "asymmetry": 0.12, "isotope": "2H", "quadrupole_coupling_size_MHz": 0.229, "highest_NQR_line_MHz": 0.179}, "H7": {"Vzz_1e21_V_per_m2": 2.69, "asymmetry": 0.05, "isotope": "2H", "quadrupole_coupling_size_MHz": 0.186, "highest_NQR_line_MHz": 0.142}, "H8": {"Vzz_1e21_V_per_m2": 2.73, "asymmetry": 0.04, "isotope": "2H", "quadrupole_coupling_size_MHz": 0.188, "highest_NQR_line_MHz": 0.143}, "H9": {"Vzz_1e21_V_per_m2": 2.02, "asymmetry": 0.19, "isotope": "2H", "quadrupole_coupling_size_MHz": 0.14, "highest_NQR_line_MHz": 0.111}, "H10": {"Vzz_1e21_V_per_m2": 2.68, "asymmetry": 0.06, "isotope": "2H", "quadrupole_coupling_size_MHz": 0.185, "highest_NQR_line_MHz": 0.142}, "H11": {"Vzz_1e21_V_per_m2": 2.73, "asymmetry": 0.04, "isotope": "2H", "quadrupole_coupling_size_MHz": 0.189, "highest_NQR_line_MHz": 0.143}, "H12": {"Vzz_1e21_V_per_m2": 3.29, "asymmetry": 0.12, "isotope": "2H", "quadrupole_coupling_size_MHz": 0.227, "highest_NQR_line_MHz": 0.177}, "H13": {"Vzz_1e21_V_per_m2": 2.03, "asymmetry": 0.18, "isotope": "2H", "quadrupole_coupling_size_MHz": 0.14, "highest_NQR_line_MHz": 0.111}, "H14": {"Vzz_1e21_V_per_m2": 2.71, "asymmetry": 0.05, "isotope": "2H", "quadrupole_coupling_size_MHz": 0.187, "highest_NQR_line_MHz": 0.142}, "H15": {"Vzz_1e21_V_per_m2": 2.73, "asymmetry": 0.05, "isotope": "2H", "quadrupole_coupling_size_MHz": 0.189, "highest_NQR_line_MHz": 0.144}, "H16": {"Vzz_1e21_V_per_m2": 2.66, "asymmetry": 0.04, "isotope": "2H", "quadrupole_coupling_size_MHz": 0.184, "highest_NQR_line_MHz": 0.14}, "N1": {"Vzz_1e21_V_per_m2": -3.47, "asymmetry": 0.86, "Vzz_axis": "at 86° to the line to its nearest atom, an H", "isotope": "14N", "quadrupole_coupling_size_MHz": 1.72, "highest_NQR_line_MHz": 1.66}, "N2": {"Vzz_1e21_V_per_m2": -3.47, "asymmetry": 0.87, "Vzz_axis": "at 88° to the line to its nearest atom, an H", "isotope": "14N", "quadrupole_coupling_size_MHz": 1.72, "highest_NQR_line_MHz": 1.66}, "N3": {"Vzz_1e21_V_per_m2": -9.52, "asymmetry": 0.02, "Vzz_axis": "at 70° to its shortest bond (to C)", "isotope": "14N", "quadrupole_coupling_size_MHz": 4.7, "highest_NQR_line_MHz": 3.55}, "N4": {"Vzz_1e21_V_per_m2": -9.59, "asymmetry": 0.01, "Vzz_axis": "at 70° to its shortest bond (to C)", "isotope": "14N", "quadrupole_coupling_size_MHz": 4.74, "highest_NQR_line_MHz": 3.57}, "S1": {"Vzz_1e21_V_per_m2": -18.8, "asymmetry": 0.9, "isotope": "33S", "quadrupole_coupling_size_MHz": 31.6, "highest_NQR_line_MHz": 17.8}, "S2": {"Vzz_1e21_V_per_m2": -19.1, "asymmetry": 0.88, "isotope": "33S", "quadrupole_coupling_size_MHz": 32.0, "highest_NQR_line_MHz": 18.0}}}, "ground_state": {"method": "r²SCAN+rVV10", "program": "dft", "energy_above_hull_meV_per_atom": 175, "magnetic_order": "none"}, "notes_on_the_results": {"notes": ["By Löwdin's projections, N1's p orbital along the axis of Vzz holds 1.51 electrons, and the two across it 1.31 each on average; N3's p orbital along the axis of Vzz holds 1.62 electrons, and the two across it 1.14 each on average; N4's p orbital along the axis of Vzz holds 1.62 electrons, and the two across it 1.14 each on average. These counts move charge from anions to cations, so they compare only between sites with like neighbours, and to about 0.03 electron. In our tests such counts followed large changes of a gradient, but not always those of about 10%.", "Where the asymmetry is near 1, Vzz's sign and axis say little.", "The remaining notes are on the crystal's structure and ground state.", "In our tests on crystals of molecules, so narrow a gap in r²SCAN+rVV10 was typically 25 to 40% narrower than HSE06's, which may itself be too narrow."]}, "run_times": {"this_property": ["r²SCAN+rVV10 single point with electric field gradients (60 atoms, 80 k-points): 17 s on 16 vCPUs (AMD EPYC).", "r²SCAN+rVV10 single point (60 atoms, 80 k-points): 47 s on 16 vCPUs (Intel Xeon).", "Together these used 17 vCPU-minutes."]}}